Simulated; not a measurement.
{"formula": "LiRuO2", "space_group": "Pnnm", "property": "relaxed structure and formation energy", "method": {"name": "r²SCAN", "program": "dft", "known_error": "On oxides and halides in our tests, it missed measured formation enthalpies by 0.07 eV per atom and volumes by 1% on average. Its competing phases and elements may have used any of our builds. Put on one zero, their energies agreed within 0.13 meV per atom in nine of ten, but about one magnetic run in fifty ended in another state."}, "notes": ["A learned potential took the relaxation's first steps, and DFT finished it. No distortion of lower symmetry was looked for, except any that an order of spins or orbitals brings, so the crystal may be unstable against one.", "The hull is built from a list of measured and predicted phases of these elements, in the same method. Most of those were relaxed by a learned potential and then loosely by DFT, which in a few left the potential's cell as it was.", "In our tests the cohesive energies of 22 transition metals missed by 0.4 eV per atom on average, and a compound carries its elements' errors in proportion.", "The states at the Fermi level are averaged over about 0.1 eV.", "The formation energy is relative to bcc Li, hcp Ru and O₂ molecules.", "Without a U, r²SCAN can turn an insulating oxide or halide with moments into a metal.", "r²SCAN can give a metal moments that are too large, or that the real one lacks, and can choose the wrong order."], "caution": "Some of these results are doubtful; see the notes after them.", "structure": {"cell": {"a": 4.978, "b": 5.083, "c": 2.743}, "sites": [["Li", "2a", 0, 0, 0], ["Ru", "2c", 0, 0.5, 0], ["O", "4g", 0.3297, 0.2516, 0]], "relaxed_in": "r²SCAN", "before_relaxation": {"source": "a calculated one from the Materials Project", "space_group": "Pnnm", "cell": {"a": 5.023, "b": 5.155, "c": 2.787}, "sites": [["Li", "2a", 0, 0, 0], ["Ru", "2c", 0, 0.5, 0], ["O", "4g", 0.3296, 0.2518, 0]]}}, "values": {"formation_energy_eV_per_atom": -1.419, "energy_above_hull_meV_per_atom": 93, "cohesive_energy_eV_per_atom": 4.81, "band_gap_eV": 0.0, "states_at_fermi_level_per_eV_per_atom": 0.39, "unenhanced_sommerfeld_coefficient_mJ_per_K2_per_mol_of_atoms": 0.91, "density_g_per_cm3": 6.7, "volume_Å3_per_atom": 8.68, "magnetic_order": "ferromagnetic", "kind_of_order_is_decided_in_this_method": false, "net_moment_μB_per_formula_unit": 0.17, "dimensions_of_bonding": 3, "is_polar": false, "nearest_neighbours_Å": {"Li–O": 2.05, "Ru–O": 2.06}, "neighbours": {"Li": "6 O (4 at 2.05 and 2 at 2.08 Å) [LiO₆ octahedron, angles 84 to 96°]", "Ru": "6 O (4 at 2.06 and 2 at 2.07 Å), 2 Li at 2.54 Å and 2 Ru at 2.74 Å [RuO₆ octahedron, angles 84 to 96°]", "O": "3 Li (2 at 2.05 and 1 at 2.08 Å) and 3 Ru (2 at 2.06 and 1 at 2.07 Å)"}, "shortest_distances_of_other_pairs_Å": {"Li–Li": 2.74}, "lowest_mixture_of_other_formulas": [{"formula": "Li2RuO3", "space_group": "C2/m", "share_of_atoms": 0.75, "formation_energy_eV_per_atom": -1.718, "structure_is_from": "OQMD"}, {"formula": "RuO2", "space_group": "P4_2/mnm", "share_of_atoms": 0.188, "formation_energy_eV_per_atom": -1.193, "structure_is_from": "the Materials Project"}, {"formula": "Ru", "share_of_atoms": 0.062}], "energy_above_that_mixture_meV_per_atom": 93}, "notes_on_the_results": {"notes": ["Through its 6 O, Li shares faces with 2 Ru, edges with 2 Li and 4 Ru, and corners with 8 Li (Li–O–Li 135°) and 4 Ru. Through its 6 O, Ru shares faces with 2 Li, edges with 4 Li and 2 Ru, and corners with 4 Li and 8 Ru (Ru–O–Ru 135°).", "Learned potentials relaxed some other structures of this formula and put them higher, and DFT didn't calculate them. The nearest is in space group Pmmn, and is estimated to lie about 65 meV per atom higher.", "The relaxed crystal is itself among the listed phases, one from the Materials Project, and the Materials Project or the COD lists a sample in its space group.", "The magnetic order is undecided, since the lowest states are too close to rank with confidence."]}, "run_times": {"relaxation_and_ground_state": ["r²SCAN single point, 12 runs: from 6 s (8 atoms, 400 k-points, light settings) to 28 s (16 atoms, 192 k-points, spin-polarised, light settings) on 4 vCPUs (AMD EPYC), summing to 3.1 min.", "r²SCAN single point, 3 runs (spin-polarised): from 7 s to 9 s (both of those: 16 atoms, 200 k-points, light settings) on 16 vCPUs (AMD EPYC), summing to 24 s.", "r²SCAN relaxation, 2 runs (8 atoms): 11 s (1,274 k-points, 5 steps) and 18 s (528 k-points, spin-polarised, 7 steps) on 16 vCPUs (AMD EPYC).", "r²SCAN relaxation (8 atoms, 1,274 k-points, spin-polarised, 5 steps): 33 s on 4 vCPUs (AMD EPYC).", "r²SCAN single point (16 atoms, 192 k-points, spin-polarised, light settings): 31 s on 16 vCPUs (AMD EPYC).", "r²SCAN single point with band energies (8 atoms, 1,274 k-points, bands at 480 k-points, spin-polarised): 18 s on 16 vCPUs (AMD EPYC).", "Together these used 42 vCPU-minutes."]}}